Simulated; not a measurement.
{"title": "On fluorinated bixbyite Y₂O₃(111), with 3.1 F per nm², one Y atom takes 1 CO", "sort": "ligand addition", "process": "A model of a step in thermal atomic layer etching. Materials and reagents are varied systematically, so this pair needn't be a known or workable etch.", "surface": "fluorinated bixbyite Y₂O₃(111), with 3.1 F per nm². The reacting atom is one of the top Y atoms, chosen for its bonds to F. It starts with 3 O and 3 F as neighbours, of which no F is terminal.", "notation": "Each energy is that of its equation's right side less the left, so it's negative where energy is released. What isn't in square brackets is a gas.", "series": [{"series": "On fluorides and fluorinated surfaces, a metal atom takes 1 CO", "what_changes": "the surface", "here": "fluorinated bixbyite Y₂O₃(111), with 3.1 F per nm²"}, {"series": "On fluorinated bixbyite Y₂O₃(111), with 3.1 F per nm², one Y atom takes 1 of a neutral base", "what_changes": "the ligand", "here": "CO"}, {"series": "On fluorinated bixbyite Y₂O₃(111), with 3.1 F per nm², one Y atom takes one CO after another", "what_changes": "their number", "here": 1}], "method": {"slab": "The slab was cut from the bulk crystal, with 3 trilayers, of which the lowest is held. Some of the top layer's O were each exchanged for two F, at places that were sought with the learned potential PET-MAD and ranked in r²SCAN+rVV10. Its back has the same ending, which is held too. For this record DFT relaxed all but the 43 held atoms of the slab's 126 (Y₄₈O₆₆F₁₂), in a periodic cell of 14.97 by 14.97 Å at 120° (1.94 nm²) that is 27.5 Å high.", "dft": "Plane-wave PAW DFT in our DFT code, with a cutoff of 570 eV (around which the plane waves fade out), the Γ point alone, Gaussian smearing of 0.02 eV and a dipole correction. Each gas is one molecule in a box, at the same cutoff. Structures were converged on r²SCAN+rVV10's own forces, to 0.03 eV/Å unless a doubt says otherwise, by our optimiser, in which a learned potential only chooses the next point. Each energy is then a single point with a search for lower electronic states, magnetic ones included. The values in HSE06-D3(BJ), rev-vdW-DF2, RPBE and ωB97M-V are such single points on r²SCAN+rVV10's structures, and not those methods' own minima or saddles. RPBE has no dispersion term, so can put a state that dispersion binds, as it does a large adsorbed molecule, far too high.", "search": "Each changed surface was searched with the potential PET-MAD-S 1.6, learned from r²SCAN without spin, with D3(BJ) added, in 144 to 528 relaxations from random starts, short hot dynamics, ligands placed anew and hops of anions. Only forms in which every ligand is whole and bonded to the reacting atom, and no other metal atom has moved by over 1.6 Å, were counted. Those counts include a deeper search, from new starts and with more moves of anions, for the surface without its Y atom and 3 F. The vacancy was also searched without the limit on moves, which found nothing over 0.1 eV below the given form. More starts were then made from these states' forms and their relatives' (with other ligands, or more or fewer, on this slab or a like one), and most were first relaxed and ranked with a second learned potential. Such a start led DFT to the given form of [the surface without its Y atom and 3 F]. This record's counts and times leave out that ranking, and the starts that weren't kept. Molecules' shapes and spins were searched with the learned potential OrbMol-v2. DFT relaxed the lowest one or few of each, and its own lowest is given. A lower form may exist."}, "known_errors": ["This sort of step hasn't been checked against measurements on surfaces.", "A search with twice the effort and another seed led DFT to a form of one of the changed surfaces over 0.1 eV lower in 11 of 46 repeated cases (by up to 1.33 eV). Those repeats were made without any deeper search. On halides, slabs with 1.5 to 2.1 times the atoms changed 12 cases' energies by 0.076 eV on average (2.1% of their mean size), and by at most 0.22. VASP, on the same structures and where it found the same total moments, changed 26 cases' energies by 0.035 eV on average (1.3% of their mean size), and by at most 0.18. A finer k-mesh changed 24 cases' energies by 0.007 eV on average (0.2% of their mean size), and by at most 0.08.", "With two or more ligands on the atom, one search alone can miss a far lower form. ", "Molecules and crystals passed our check of the changes between like cases, against measured or tabulated enthalpies, which include the vibrations that these energies lack. r²SCAN+rVV10's mean errors, with their shares of the enthalpies' mean size, were 0.17 eV (5%) for 19 sublimations of halides, 0.10 eV (9%) for 13 gaseous dimers and adducts, 0.31 eV (33%) for 9 gas reactions that each exchange two to four F for Cl (half of it from InF₃ alone) and 0.33 eV (35%) for 4 reactions that form gaseous acetylacetonates. In the first two groups its values mostly lie above the enthalpies. On r²SCAN+rVV10's structures the four shares were 4, 8, 50 and 52% in HSE06-D3(BJ); 11, 10, 39 and 46% in rev-vdW-DF2; 43, 42, 41 and 53% in RPBE; 4, 5, 35 and 24% in ωB97M-V.", "Energies are electronic ones, extrapolated to no smearing, with no zero-point, thermal or entropy terms and no spin–orbit coupling. They hold for this slab and coverage, and the slab's size wasn't varied for this case.", "These are differences between minima. No barrier was calculated, nor any decomposition of the ligands, and each gas is the one written molecule, though some would condense or form larger ones."], "values": [{"quantity": "energy to take up the last ligand", "definition": "[the starting surface] + CO → [the surface with 1 CO on its Y atom]", "eV": {"r²SCAN+rVV10": -0.21, "HSE06-D3(BJ)": -0.21, "rev-vdW-DF2": -0.16, "RPBE": 0.13, "ωB97M-V": -0.19}, "agreement": "The 4 methods with dispersion agree on the sign, and span 0.05 eV, or 24% of r²SCAN+rVV10's value. RPBE, without dispersion, has the opposite sign to r²SCAN+rVV10."}, {"quantity": "energy for the atom to leave with its ligands", "definition": "[the surface with 1 CO on its Y atom] → [the surface without its Y atom and 3 F] + YF₃(CO)", "eV": {"r²SCAN+rVV10": 8.24, "HSE06-D3(BJ)": 8.01, "rev-vdW-DF2": 7.3, "RPBE": 5.32, "ωB97M-V": 8.54}, "agreement": "The 4 methods with dispersion agree on the sign, and span 1.24 eV, or 15% of r²SCAN+rVV10's value. RPBE, without dispersion, has the same sign as r²SCAN+rVV10."}, {"quantity": "energy for the atom to leave as its plain halide", "definition": "[the starting surface] → [the surface without its Y atom and 3 F] + YF₃", "eV": {"r²SCAN+rVV10": 8.57, "HSE06-D3(BJ)": 8.31, "rev-vdW-DF2": 7.67, "RPBE": 5.84, "ωB97M-V": 8.84}, "agreement": "The 4 methods with dispersion agree on the sign, and span 1.17 eV, or 14% of r²SCAN+rVV10's value. RPBE, without dispersion, has the same sign as r²SCAN+rVV10."}, {"quantity": "energy of the whole removal from this site", "definition": "[the starting surface] + CO → [the surface without its Y atom and 3 F] + YF₃(CO)", "eV": {"r²SCAN+rVV10": 8.03, "HSE06-D3(BJ)": 7.8, "rev-vdW-DF2": 7.15, "RPBE": 5.44, "ωB97M-V": 8.35}, "agreement": "The 4 methods with dispersion agree on the sign, and span 1.20 eV, or 15% of r²SCAN+rVV10's value. RPBE, without dispersion, has the same sign as r²SCAN+rVV10."}], "notes": ["In the search for the surface with 1 CO on its Y atom, the learned potential met a form 0.19 eV below its own lowest, in which a ligand was no longer bonded to the reacting atom, and which DFT didn't calculate. That form was passed over, so the state may be metastable."], "states": {"about": "All of these are r²SCAN+rVV10's, unless a key names another method. An atom's number is its place in the cell, and a bonded neighbour is any atom within about 1.3 times the sum of the covalent radii. A slab's gap and edges are those of the whole thin slab at its k-points, surface states and underside included, so they aren't the material's own. Where a molecule has no bound empty level, its LUMO is a state of its box. The dipole is the whole cell's, and is positive where its positive end is on top. Numbers differ from state to state. Positions are those of the reacting atom, its ligands and their bonded neighbours, or of the atoms around a vacancy, with the vacuum along +z.", "each": [{"state": "the starting surface", "formula": "Y₄₈O₆₆F₁₂", "bonded_neighbours_Å": {"Y102": "O86 2.19, O85 2.19, O84 2.19, F121 2.33, F123 2.33, F122 2.33"}, "bonds_that_tie_it_to_the_surface_Å": {"Y102": [2.19, 2.19, 2.19, 2.33, 2.33, 2.33]}, "bader_charges_e": {"Y102": 2.26}, "gap_eV": {"r²SCAN+rVV10": 4.25, "HSE06-D3(BJ)": 5.17}, "band_edges_from_the_vacuum_eV": {"r²SCAN+rVV10": {"highest_filled": -6.06, "lowest_empty": -1.8}, "HSE06-D3(BJ)": {"highest_filled": -6.75, "lowest_empty": -1.59}}, "dipole_e_Å": 0.07, "positions_Å": "O84 9.13 14.06 12.33; O85 7.61 10.98 12.33; O86 5.71 13.84 12.33; Y102 7.48 12.96 13.26; F121 7.43 14.99 14.40; F122 9.27 11.99 14.40; F123 5.75 11.90 14.40"}, {"state": "the surface with 1 CO on its Y atom", "formula": "Y₄₈CO₆₇F₁₂", "other_starts_relaxed_by_dft_lie_higher_by_eV": [0.44], "bonded_neighbours_Å": {"Y102": "O84 2.19, O85 2.19, O86 2.19, F121 2.37, F122 2.37, F123 2.37, C127 2.89"}, "bonds_that_tie_it_to_the_surface_Å": {"Y102": [2.19, 2.19, 2.19, 2.37, 2.37, 2.37]}, "ligands'_bonds_to_metal_atoms_Å": ["CO: C127–Y102 2.89"], "rise_from_its_starting_place_Å": 0.09, "bader_charges_e": {"Y102": 2.25, "C127": 1.2, "sum over the ligands": 0.02}, "gap_eV": {"r²SCAN+rVV10": 3.79, "HSE06-D3(BJ)": 5.07}, "band_edges_from_the_vacuum_eV": {"r²SCAN+rVV10": {"highest_filled": -5.97, "lowest_empty": -2.18}, "HSE06-D3(BJ)": {"highest_filled": -6.68, "lowest_empty": -1.6}}, "dipole_e_Å": 0.16, "positions_Å": "O84 9.12 14.04 12.36; O85 7.60 11.00 12.36; O86 5.73 13.83 12.36; Y102 7.48 12.96 13.34; F121 7.43 15.08 14.40; F122 9.34 11.94 14.40; F123 5.67 11.85 14.40; C127 7.47 12.94 16.24; O128 7.46 12.93 17.36"}, {"state": "CO", "formula": "CO", "bader_charges_e": {"C1": 1.21}}, {"state": "the surface without its Y atom and 3 F", "formula": "Y₄₇O₆₆F₉", "other_starts_relaxed_by_dft_lie_higher_by_eV": [0.17, 0.38, 0.61], "bonded_neighbours_Å": {"O85": "Y109 2.07, Y61 2.15, Y99 2.30", "O84": "Y110 2.07, Y59 2.15, Y100 2.30", "O86": "Y108 2.07, Y60 2.15, Y101 2.31", "F121": "Y109 2.23, Y100 2.24", "F122": "Y108 2.23, Y99 2.24", "F120": "Y110 2.23, Y101 2.24", "Y110": "O84 2.07, O117 2.23, O88 2.24, O92 2.28, F120 2.23", "Y108": "O86 2.07, O119 2.23, O89 2.23, O90 2.28, F122 2.23"}, "gap_eV": {"r²SCAN+rVV10": 3.64, "HSE06-D3(BJ)": 4.48}, "dipole_e_Å": 0.29, "positions_Å": "O84 9.35 14.15 12.23; O85 7.58 10.74 12.23; O86 5.52 13.98 12.23; Y108 4.05 13.18 13.46; Y110 9.39 15.81 13.46; F120 7.50 15.48 14.60; F121 9.66 11.68 14.60; F122 5.29 11.71 14.60"}, {"state": "YF₃(CO)", "formula": "YCOF₃", "bonded_neighbours_Å": {"Y1": "F2 2.00, F3 2.00, F4 2.00, C5 2.69"}, "bader_charges_e": {"Y1": 2.29, "F2": -0.78, "F3": -0.78, "F4": -0.78, "C5": 1.18}, "homo_lumo_gap_eV": {"r²SCAN+rVV10": 5.02, "HSE06-D3(BJ)": 6.69}, "positions_Å": "Y1 8.47 7.26 8.19; F2 9.50 6.44 6.68; F3 6.51 6.88 8.38; F4 9.45 8.18 9.68; C5 8.09 9.56 6.85; O6 7.94 10.52 6.30"}, {"state": "YF₃", "formula": "YF₃", "bonded_neighbours_Å": {"Y1": "F2 1.99, F4 1.99, F3 1.99"}, "bader_charges_e": {"Y1": 2.32, "F4": -0.77}}]}, "run_times": ["r²SCAN+rVV10 relaxation in our DFT code, with the learned potential PET-MAD choosing the steps, 9 runs (122 to 128 atoms): 54 to 246 s each on 16 vCPUs (AMD EPYC, AMD EPYC 9755, Intel Xeon).", "r²SCAN+rVV10 single point in our DFT code, with a search for lower electronic states, 9 runs (122 to 128 atoms): 121 to 283 s each on 16 vCPUs (AMD EPYC, AMD EPYC 9755, Intel Xeon).", "search for low forms with the learned potential PET-MAD and D3(BJ), 5 runs (122 to 128 atoms): 1,302 to 2,881 s each on 16 vCPUs (AMD EPYC, Intel Xeon).", "search for low forms with the learned potential PET-MAD and D3(BJ) (126 atoms): 2,419 s on 32 vCPUs (AMD EPYC).", "rev-vdW-DF2 single point in our DFT code, with a search for lower electronic states, 3 runs (122 to 128 atoms): 57 to 161 s each on 16 vCPUs (AMD EPYC, AMD EPYC 9755).", "RPBE single point in our DFT code, with a search for lower electronic states, 3 runs (122 to 128 atoms): 62 to 110 s each on 16 vCPUs (AMD EPYC, AMD EPYC 9755, Intel Xeon).", "HSE06-D3(BJ) single point in our DFT code, with a search for lower electronic states (126 atoms): 28 s on one H200.", "ωB97M-V single point in our DFT code, with a search for lower electronic states (126 atoms): 46 s on one H200.", "HSE06-D3(BJ) single point in our DFT code, with a search for lower electronic states (128 atoms): 492 s on 16 vCPUs (AMD EPYC).", "ωB97M-V single point in our DFT code, with a search for lower electronic states (128 atoms): 2,541 s on 16 vCPUs (AMD EPYC).", "search for a molecule's low forms with the learned potential OrbMol-v2, 3 runs (3 to 6 atoms): 7 to 20 s each on 8 vCPUs (AMD EPYC, Intel Xeon).", "r²SCAN+rVV10 relaxation of a molecule in our DFT code, with the learned potential OrbMol-v2 choosing the steps, 3 runs (2 to 6 atoms): 11 to 31 s each on 16 vCPUs (AMD EPYC).", "r²SCAN+rVV10 single point of a molecule in our DFT code, with a search for lower electronic states, 3 runs (2 to 6 atoms): 36 to 293 s each on 8 vCPUs (AMD EPYC, Intel Xeon).", "rev-vdW-DF2 single point of a molecule in our DFT code, with a search for lower electronic states, 3 runs (2 to 6 atoms): 18 to 39 s each on 8 vCPUs (AMD EPYC, AMD EPYC 9755).", "RPBE single point of a molecule in our DFT code, with a search for lower electronic states, 3 runs (2 to 6 atoms): 11 to 31 s each on 8 vCPUs (AMD EPYC, AMD EPYC 9755).", "HSE06-D3(BJ) single point of a molecule in our DFT code, with a search for lower electronic states, 2 runs (2 to 4 atoms): 18 to 25 s each on 8 vCPUs (AMD EPYC).", "ωB97M-V single point of a molecule in our DFT code, with a search for lower electronic states, 2 runs (2 to 4 atoms): 92 to 103 s each on 8 vCPUs (AMD EPYC).", "HSE06-D3(BJ) single point in our DFT code, with a search for lower electronic states (122 atoms): 22 s on one H100.", "ωB97M-V single point in our DFT code, with a search for lower electronic states (122 atoms): 58 s on one H100.", "HSE06-D3(BJ) single point of a molecule in our DFT code, with a search for lower electronic states (6 atoms): 25 s on 16 vCPUs (AMD EPYC).", "ωB97M-V single point of a molecule in our DFT code, with a search for lower electronic states (6 atoms): 100 s on 16 vCPUs (AMD EPYC)."]}